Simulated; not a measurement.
{"formula": "CsCo2Se2", "space_group": "I4/mmm", "property": "altermagnetism and spin splitting", "method": {"name": "r²SCAN", "program": "dft", "known_error": "Its classing of a given order agreed with a second analysis for all 137 antiferromagnets in our tests, so it is as sure as the calculated order and structure."}, "notes": ["These values belong to the calculated collinear order, which may well not be the real one, and another order would have others.", "The remaining notes are on the crystal's structure and ground state.", "r²SCAN's large moments can open a gap in a chalcogenide or pnictide of Fe, Co or Ni that is really a metal, as FeSe is, though a real gap may also be over twice as wide.", "r²SCAN can choose the wrong magnetic order, or give one to a crystal that really has none.", "r²SCAN puts the magnetic metals Cr, Fe and Co too low in energy beside many of their compounds, so this crystal's energy above the hull may be too high."], "caution": "The crystal's structure or ground state is in some doubt; see the notes after the results.", "structure": {"cell": {"a": 3.894, "c": 15.404}, "sites": [["Cs", "2a", 0, 0, 0], ["Co", "4d", 0, 0.5, 0.25], ["Se", "4e", 0, 0, 0.3464]], "relaxed_in": "r²SCAN", "starting_structure": "a calculated one from the Materials Project"}, "values": {"is_altermagnet": false, "largest_spin_moment_within_a_sphere_μB": 2.09}, "measured": ["Measured: ordered moment 0.52 μB (single crystal, for Co, SQUID-VSM magnetisation).", "Measured: ordered moment 0.772 μB (single crystal, for Co, 10 K, single-crystal neutron diffraction)."], "ground_state": {"method": "r²SCAN", "program": "dft", "energy_above_hull_meV_per_atom": 68, "magnetic_order": "antiferromagnetic"}, "notes_on_the_results": {"notes": ["In the calculated order, spins are opposed in 1/4 of the Co–Co pairs at 2.75 Å and in half at 3.89 Å. The real crystal's pattern can be another.", "It isn't an altermagnet, since a translation takes one spin's atoms to the other's, which makes the two spins' bands the same at every k-point. None of the orders that were searched is one.", "The remaining notes are on the crystal's structure and ground state.", "In its magnetic order, a distortion strains the crystal by up to 0.4% and shifts atoms by up to 0.09 Å, which is averaged out in the structure that is given."]}}